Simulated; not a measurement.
{"material": "AgMg(110) on TiSi₂(001) (C54 structure)", "family": "metal films on silicides and a germanide", "design": {"metal": "AgMg(110)", "substrate": "TiSi2(001)"}, "interface": "AgMg(110) on TiSi₂(001) (C54 structure)", "metal_structure": "caesium chloride", "model": "A clean film on a clean face, at 0 K. It is strained to a common cell with at least six of its atoms to a layer, and never to a smaller one or a multiple of that, even where the two lattices match, so it usually meets the face at many different sites. The work of adhesion is the work to part them, or twice the metal's surface energy if that is less. The contact angle follows from it by the Young–Dupré equation.", "method": "r²SCAN+rVV10 with PAW at 450 eV, in the DFT code. The learned potential PET-MAD searched for the face's reconstruction and the film's placing, and DFT relaxed the lowest that it found, with the ceramic's lower half held and the film's outer layers rigid. There is no dipole correction. Each material's crystal and surface energy, and an insulator's band edges, were calculated once beforehand, and aren't among this design's timed runs.", "check_against_measurements": {"summary": "No measurement of wetting was found for these crystals, so the values are unchecked. On insulating oxides and halides, the same method's changes were 0.73 J/m² off, against 0.84 for predicting none.", "properties": {}}, "warnings": ["The film is perfectly ordered, and none of its elements is let gather at a face. Its contact angle is only formal."], "work_of_adhesion_J_per_m2": 1.95, "work_to_part_J_per_m2": 1.95, "work_to_part_before_sides_relax_J_per_m2": 2.12, "work_to_part_by_PET_MAD_J_per_m2": 1.79, "given_back_as_sides_relax_J_per_m2": {"film": 0.09, "ceramic": 0.07}, "contact_angle_degrees": 38, "metal_surface_energy_J_per_m2": 1.09, "ceramic_surface_energy_mean_of_both_faces_J_per_m2": 2.26, "first_layer_above_highest_ceramic_atom_angstrom": 2.33, "first_layer_to_nearest_ceramic_atom": {"Ag–Si": {"least_angstrom": 2.59, "mean_angstrom": 2.73, "film_atoms": 5, "film_atoms_near_the_least": 5, "near_means_within_angstrom": 0.35}, "Ag–Ti": {"least_angstrom": 2.87, "mean_angstrom": 2.93, "film_atoms": 5, "film_atoms_near_the_least": 5, "near_means_within_angstrom": 0.35}, "Mg–Si": {"least_angstrom": 2.76, "mean_angstrom": 2.79, "film_atoms": 5, "film_atoms_near_the_least": 5, "near_means_within_angstrom": 0.35}, "Mg–Ti": {"least_angstrom": 2.93, "mean_angstrom": 3.02, "film_atoms": 5, "film_atoms_near_the_least": 5, "near_means_within_angstrom": 0.35}}, "in_the_top_angstrom_of_a_cell_of_the_bare_face": "1 Ti and 2 Si", "area_angstrom2": 78.3, "film_principal_strains": [0.0216, 0.0033], "angle_as_laid_between_film_shortest_in_plane_bond_and_face_shortest_repeat_degrees": 25.1, "k_mesh": [5, 2, 1], "crystals": ["TiSi₂ is indexed in Fddd, with a = 4.771 Å, b = 8.210 Å, c = 8.514 Å, as DFT relaxed it. It started from the Crystallography Open Database's entry 1532210, which PET-MAD relaxed first.", "AgMg is indexed in Pm-3m, with a = 3.288 Å, as DFT relaxed it. It started from the Crystallography Open Database's entry 1509456, which PET-MAD relaxed first."], "structure_relaxed_by_PET_MAD": {"cell_angstrom": [[4.748, 0.0, 0.0], [0.092, 16.499, 0.0], [0.0, 0.0, 26.769]], "elements": ["Si", "Si", "Si", "Si", "Si", "Si", "Si", "Si", "Ti", "Ti", "Ti", "Ti", "Ti", "Ti", "Ti", "Ti", "Si", "Si", "Si", "Si", "Si", "Si", "Si", "Si", "Ti", "Ti", "Ti", "Ti", "Si", "Si", "Si", "Si", "Si", "Si", "Si", "Si", "Ti", "Ti", "Ti", "Ti", "Si", "Si", "Si", "Si", "Si", "Si", "Si", "Si", "Mg", "Mg", "Mg", "Mg", "Mg", "Ag", "Ag", "Ag", "Ag", "Ag", "Mg", "Mg", "Mg", "Mg", "Mg", "Ag", "Ag", "Ag", "Ag", "Ag", "Mg", "Mg", "Mg", "Mg", "Mg", "Ag", "Ag", "Ag", "Ag", "Ag", "Mg", "Mg", "Mg", "Mg", "Mg", "Ag", "Ag", "Ag", "Ag", "Ag"], "positions_angstrom": [[1.218, 0.607, 5.513], [3.615, 4.732, 5.513], [1.265, 8.857, 5.513], [3.662, 12.982, 5.513], [1.177, 3.518, 5.513], [3.574, 7.643, 5.513], [1.223, 11.768, 5.513], [3.62, 15.892, 5.513], [3.572, 2.062, 5.5], [1.221, 6.187, 5.5], [3.618, 10.312, 5.5], [1.267, 14.437, 5.5], [1.198, 2.062, 7.63], [3.595, 6.187, 7.63], [1.244, 10.312, 7.63], [3.641, 14.437, 7.63], [3.551, 3.454, 7.63], [1.2, 7.579, 7.63], [3.597, 11.704, 7.63], [1.246, 15.828, 7.63], [3.593, 0.671, 7.63], [1.243, 4.796, 7.63], [3.64, 8.92, 7.63], [1.289, 13.045, 7.63], [2.388, -0.008, 9.772], [0.018, 4.125, 9.776], [2.421, 8.251, 9.767], [0.067, 12.368, 9.778], [2.424, 2.718, 9.773], [0.08, 6.846, 9.769], [2.47, 10.973, 9.766], [0.117, 15.101, 9.764], [4.722, 1.393, 9.758], [2.37, 5.521, 9.769], [4.774, 9.65, 9.773], [2.419, 13.769, 9.769], [2.423, 4.124, 11.862], [4.908, 8.248, 11.859], [2.465, 12.367, 11.864], [4.618, -0.0, 11.846], [2.207, 1.381, 11.951], [4.769, 5.524, 11.952], [2.54, 9.661, 11.914], [4.893, 13.793, 11.903], [0.109, 2.713, 11.905], [2.539, 6.842, 11.918], [0.068, 10.968, 11.952], [2.295, 15.1, 11.946], [6.172, 16.512, 14.354], [6.051, 19.807, 14.408], [5.99, 23.066, 14.284], [6.015, 26.451, 14.286], [6.114, 29.72, 14.407], [3.71, 18.317, 14.12], [3.667, 21.425, 14.408], [3.545, 24.75, 14.313], [3.717, 28.103, 14.414], [3.78, 31.2, 14.122], [3.734, 16.512, 16.512], [3.716, 19.782, 16.645], [3.73, 23.122, 16.647], [3.747, 26.394, 16.642], [3.775, 29.741, 16.648], [6.1, 18.128, 16.64], [6.07, 21.487, 16.621], [6.15, 24.76, 16.582], [6.104, 28.032, 16.62], [6.179, 31.397, 16.641], [6.099, 16.511, 18.944], [6.117, 19.811, 18.944], [6.136, 23.111, 18.944], [6.154, 26.411, 18.944], [6.172, 29.71, 18.944], [3.734, 18.161, 18.944], [3.753, 21.461, 18.944], [3.771, 24.761, 18.944], [3.789, 28.061, 18.944], [3.808, 31.36, 18.944], [3.725, 16.511, 21.269], [3.743, 19.811, 21.269], [3.762, 23.111, 21.269], [3.78, 26.411, 21.269], [3.799, 29.71, 21.269], [6.108, 18.161, 21.269], [6.126, 21.461, 21.269], [6.145, 24.761, 21.269], [6.163, 28.061, 21.269], [6.182, 31.36, 21.269]]}, "structure_relaxed_by_DFT": {"cell_angstrom": [[4.748, 0.0, 0.0], [0.092, 16.499, 0.0], [0.0, 0.0, 26.769]], "elements": ["Si", "Si", "Si", "Si", "Si", "Si", "Si", "Si", "Ti", "Ti", "Ti", "Ti", "Ti", "Ti", "Ti", "Ti", "Si", "Si", "Si", "Si", "Si", "Si", "Si", "Si", "Ti", "Ti", "Ti", "Ti", "Si", "Si", "Si", "Si", "Si", "Si", "Si", "Si", "Ti", "Ti", "Ti", "Ti", "Si", "Si", "Si", "Si", "Si", "Si", "Si", "Si", "Mg", "Mg", "Mg", "Mg", "Mg", "Ag", "Ag", "Ag", "Ag", "Ag", "Mg", "Mg", "Mg", "Mg", "Mg", "Ag", "Ag", "Ag", "Ag", "Ag", "Mg", "Mg", "Mg", "Mg", "Mg", "Ag", "Ag", "Ag", "Ag", "Ag", "Mg", "Mg", "Mg", "Mg", "Mg", "Ag", "Ag", "Ag", "Ag", "Ag"], "positions_angstrom": [[1.218, 0.607, 5.513], [3.615, 4.732, 5.513], [1.265, 8.857, 5.513], [3.662, 12.982, 5.513], [1.177, 3.518, 5.513], [3.574, 7.643, 5.513], [1.223, 11.768, 5.513], [3.62, 15.892, 5.513], [3.572, 2.062, 5.5], [1.221, 6.187, 5.5], [3.618, 10.312, 5.5], [1.267, 14.437, 5.5], [1.198, 2.062, 7.63], [3.595, 6.187, 7.63], [1.244, 10.312, 7.63], [3.641, 14.437, 7.63], [3.551, 3.454, 7.63], [1.2, 7.579, 7.63], [3.597, 11.704, 7.63], [1.246, 15.828, 7.63], [3.593, 0.671, 7.63], [1.243, 4.796, 7.63], [3.64, 8.92, 7.63], [1.289, 13.045, 7.63], [2.394, -0.012, 9.774], [0.012, 4.13, 9.8], [2.424, 8.255, 9.788], [0.061, 12.374, 9.803], [2.403, 2.7, 9.798], [0.083, 6.833, 9.783], [2.466, 10.965, 9.783], [0.113, 15.079, 9.781], [4.722, 1.416, 9.774], [2.379, 5.53, 9.788], [4.783, 9.67, 9.789], [2.416, 13.804, 9.799], [2.434, 4.108, 11.877], [4.954, 8.255, 11.882], [2.474, 12.384, 11.884], [4.548, 0.002, 11.86], [2.101, 1.307, 11.976], [4.764, 5.524, 11.965], [2.585, 9.668, 11.927], [4.927, 13.794, 11.94], [0.154, 2.742, 11.943], [2.589, 6.845, 11.941], [0.067, 10.953, 11.96], [2.197, 15.16, 11.97], [6.145, 16.512, 14.377], [6.03, 19.806, 14.439], [6.006, 23.054, 14.306], [6.036, 26.458, 14.311], [6.088, 29.72, 14.443], [3.673, 18.334, 14.032], [3.673, 21.43, 14.387], [3.548, 24.742, 14.328], [3.725, 28.102, 14.403], [3.741, 31.192, 14.064], [3.738, 16.516, 16.439], [3.716, 19.764, 16.608], [3.722, 23.114, 16.639], [3.74, 26.396, 16.628], [3.776, 29.758, 16.621], [6.113, 18.132, 16.659], [6.072, 21.483, 16.633], [6.134, 24.756, 16.587], [6.108, 28.031, 16.638], [6.193, 31.397, 16.65], [6.088, 16.51, 18.916], [6.107, 19.81, 18.916], [6.125, 23.11, 18.916], [6.144, 26.41, 18.916], [6.162, 29.71, 18.916], [3.724, 18.16, 18.916], [3.742, 21.46, 18.916], [3.761, 24.76, 18.916], [3.779, 28.06, 18.916], [3.798, 31.36, 18.916], [3.714, 16.51, 21.241], [3.733, 19.81, 21.241], [3.751, 23.11, 21.241], [3.77, 26.41, 21.241], [3.788, 29.71, 21.241], [6.098, 18.16, 21.241], [6.116, 21.46, 21.241], [6.134, 24.76, 21.241], [6.153, 28.06, 21.241], [6.171, 31.36, 21.241]]}, "run_times": ["search of a film's placings with PET-MAD (88 atoms): 54 s on 16 vCPUs (AMD EPYC).", "r²SCAN+rVV10 relaxation of a slab, 5 runs (40 to 88 atoms): 55 to 139 s each on 16 vCPUs (AMD EPYC, Intel Xeon)."]}